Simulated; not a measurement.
{"formula": "C12H14CaN2O8", "space_group": "C2/m", "property": "Bader charges", "method": {"name": "r²SCAN+rVV10, with Bader's analysis of the density", "program": "our DFT code", "known_error": "In our tests on over 100 crystals, our DFT code's and VASP's mean charges of an element differed by 0.01 e in the median, and by about 0.3 e at most, in perchlorates, where our DFT code's match a calculation with all the electrons."}, "notes": ["Sites are numbered by element in the order of the structure's list, and are given only where an element's atoms differ by 0.05 e or more.", "A Bader charge is not an oxidation state: in a salt it's usually smaller, and in an alloy it also counts how the atoms share the space.", "Our own script averages the atoms' charges, and gives any maximum of the density on a bond between two like atoms of a non-metal or metalloid to those atoms.", "The remaining notes are on the crystal's structure and ground state.", "The gap in r²SCAN+rVV10 is typically 20 to 30% too narrow, by our tests."], "values": {"mean_charges_e": {"Ca": 1.68, "C": 0.59, "O": -1.28, "N": -1.33, "H": 0.29}, "charges_of_unlike_sites_e": {"C1": 0.0, "C2": 0.0, "C3": 0.38, "C4": -0.03, "C5": 1.73, "C6": 1.5, "C7": -0.02, "O1": -1.29, "O2": -1.26, "O3": -1.26, "O4": -1.32, "H1": 0.06, "H2": 0.12, "H3": 0.09, "H4": 0.63, "H5": 0.08, "H6": 0.04, "H7": 0.51, "H8": 0.62}, "mean_basin_volumes_Å3": {"Ca": 11.7, "C": 8.0, "O": 17.0, "N": 12.7, "H": 4.4}}, "structure": {"cell": {"a": 6.513, "b": 25.688, "c": 8.645, "beta": 105.22}, "sites": [["Ca", "4g", 0, 0.2043, 0], ["C", "4i", 0.1556, 0, 0.2659], ["C", "4i", 0.289, 0, 0.5977], ["C", "8j", 0.172, 0.312, 0.3678], ["C", "8j", 0.1885, 0.047, 0.3481], ["C", "8j", 0.187, 0.2017, 0.7421], ["C", "8j", 0.1926, 0.4051, 0.3851], ["C", "8j", 0.244, 0.4529, 0.4844], ["O", "8j", 0.0193, 0.1763, 0.7334], ["O", "8j", 0.1085, 0.4081, 0.238], ["O", "8j", 0.2533, 0.1332, 0.0335], ["O", "8j", 0.2522, 0.2619, 0.1586], ["N", "8j", 0.231, 0.3589, 0.4588], ["H", "4i", 0.107, 0, 0.1361], ["H", "4i", 0.3443, 0, 0.727], ["H", "8j", 0.0084, 0.3142, 0.2932], ["H", "8j", 0.1223, 0.3792, 0.885], ["H", "8j", 0.1634, 0.0829, 0.2798], ["H", "8j", 0.1769, 0.2799, 0.4512], ["H", "8j", 0.1664, 0.1449, 0.4299], ["H", "8j", 0.231, 0.3821, 0.0655]], "relaxed_in": "r²SCAN+rVV10", "starting_structure": "a measured one from the Crystallography Open Database"}, "ground_state": {"method": "r²SCAN+rVV10", "program": "our DFT code", "energy_above_hull_meV_per_atom": 130, "magnetic_order": "none"}, "notes_on_the_results": {"notes": ["The basins leave out 5% of the cell, where the density is under 0.001 electrons per bohr³."]}, "run_times": {"this_property": ["Our DFT code, r²SCAN+rVV10 single point with Bader charges (74 atoms, 60 k-points): 43 s on 16 vCPUs (AMD EPYC)."]}}